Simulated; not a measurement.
{"formula": "YVNi2Sn2", "space_group": "Pmn2_1", "property": "spin–orbit splittings at the band edges", "method": {"name": "r²SCAN with spin–orbit coupling", "program": "dft", "known_error": "In our tests on 11 semiconductors with no atom heavier than tellurium, r²SCAN's split-off energies were typically 5% under the measured ones (in Carrier and Wei, arXiv:cond-mat/0403409), while its gaps are usually too narrow, and its spin splittings have had only one test against measurement (Sakano et al., arXiv:1205.3005)."}, "notes": ["The bands, and so the gap, were made self-consistent with spin–orbit coupling, with no atom moved.", "Coordinates of k are in the reciprocal axes of the conventional cell.", "The remaining notes are on the crystal's structure and ground state.", "In an intermetallic compound, boride, carbide or silicide of a transition metal, the gap in r²SCAN can be too wide as well as too narrow."], "values": {"r²SCAN_gap_without_the_coupling_eV": 0.43, "r²SCAN_gap_with_the_coupling_eV": 0.42, "valence_top_at": "near k = (0.08, 0, 0)", "conduction_bottom_at": "near k = (0.48, 0, 0)", "valence_spin_splitting_meV": 1, "conduction_spin_splitting_meV": 10, "conduction_spin_splitting_coefficient_α_eV_Å": 0.28}, "structure": {"cell": {"a": 4.274, "b": 8.606, "c": 6.141}, "sites": [["Y", "2a", 0, 0.1194, 0], ["V", "2a", 0, 0.6213, 0.0151], ["Ni", "2a", 0, 0.3935, 0.268], ["Ni", "2a", 0, 0.839, 0.231], ["Sn", "2a", 0, 0.1457, 0.4966], ["Sn", "2a", 0, 0.6144, 0.5271]], "relaxed_in": "r²SCAN", "starting_structure": "a calculated one from the Open Quantum Materials Database"}, "ground_state": {"method": "r²SCAN", "program": "dft", "energy_above_hull_meV_per_atom": 43, "magnetic_order": "none"}, "notes_on_the_results": {"notes": ["Without the coupling, neither edge is a threefold level that lies clear of the other bands, so no split-off energy is given.", "Spins at the valence edge: the band's two branches lie within 1 meV of each other. The edge lies 0.122 Å⁻¹ from Γ, where time reversal makes them meet, and 1.4 meV higher than the band there. That is more than the splitting, so the edge has been moved by something else, and no linear coefficient describes it.", "Spins at the conduction edge: the band's two branches lie 10 meV apart. The edge lies 0.031 Å⁻¹ from the zone-boundary point k = (0.5, 0, 0), where time reversal makes them meet, and 4.3 meV lower than the band there. Near that point they part by 2αk, with a linear coefficient α of 0.28 eV Å along [1 0 0] and next to nothing across it. The spins keep mostly to one axis, along [0 1 0]. Their component along it makes up 100% of their squared length, with each direction of k weighted by its splitting squared. Rashba's pattern makes up 50% of the spins' squared length, with the same weights."]}, "run_times": {"this_property": ["r²SCAN+SOC single point with band energies (12 atoms, 80 k-points, with a search for the band edges over many further k-points): 95 s on 16 vCPUs (Intel Xeon)."]}}